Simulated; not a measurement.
{"formula": "Ba3PbI2", "space_group": "C2/c", "property": "relaxed structure and formation energy", "method": {"name": "r²SCAN+rVV10", "program": "dft"}, "notes": ["A learned potential took the relaxation's first steps, and DFT finished it. No distortion of lower symmetry was looked for, except any that an order of spins or orbitals brings, so the crystal may be unstable against one.", "The hull is built from a list of measured and predicted phases of these elements, in the same method. Most of those were relaxed by a learned potential and then loosely by DFT, which in a few left the potential's cell as it was.", "Without spin–orbit coupling, which lowers free atoms of Tl, Pb, Bi and Po, the cohesive energy is too high.", "A label such as Ba1 counts that element's sites, in the structure's order.", "The formation energy is relative to bcc Ba, fcc Pb and solid I₂."], "caution": "Some of these results are doubtful; see the notes after them.", "values": {"formation_energy_eV_per_atom": -1.436, "energy_above_hull_meV_per_atom": 0, "cohesive_energy_eV_per_atom": 3.55, "band_gap_eV": 0.0, "states_at_fermi_level_per_eV_per_atom": 0.06, "unenhanced_sommerfeld_coefficient_mJ_per_K2_per_mol_of_atoms": 0.15, "density_g_per_cm3": 5.34, "volume_Å3_per_atom": 45.27, "magnetic_order": "none", "formation_energy_with_spin_orbit_eV_per_atom": -1.443, "band_gap_with_spin_orbit_eV": 0.0, "states_at_fermi_level_with_spin_orbit_per_eV_per_atom": 0.13, "dimensions_of_bonding": 3, "is_polar": false, "nearest_neighbours_Å": {"Ba–Pb": 3.42, "Ba–I": 3.57}, "neighbours": {"Ba1": "2 Pb at 3.46 Å and 4 I at 3.58 Å", "Ba2": "2 Pb at 3.42 and 3.47 Å and 4 I at 3.57 to 3.76 Å", "Pb": "6 Ba (2 at 3.42, 2 at 3.46 and 2 at 3.47 Å) [octahedron, angles 83 to 94°]", "I1": "6 Ba (2 at 3.58, 2 at 3.64 and 2 at 3.66 Å) [IBa₆ octahedron, angles 82 to 95°]", "I2": "6 Ba (2 at 3.57, 2 at 3.58 and 2 at 3.76 Å) [IBa₆ octahedron, angles 84 to 98°]"}, "lowest_mixture_of_other_formulas": [{"formula": "Ba2Pb", "space_group": "Pnma", "share_of_atoms": 0.5, "formation_energy_eV_per_atom": -0.746, "structure_is_from": "the Materials Project"}, {"formula": "BaI2", "space_group": "Pnma", "share_of_atoms": 0.5, "formation_energy_eV_per_atom": -2.096, "structure_is_from": "the Materials Project"}], "energy_above_that_mixture_meV_per_atom": -15}, "structure": {"cell": {"a": 8.82, "b": 15.011, "c": 8.709, "beta": 109.58}, "sites": [["Ba", "4c", 0.25, 0.25, 0], ["Ba", "8f", 0.2227, 0.0754, 0.4963], ["Pb", "4e", 0, 0.9072, 0.25], ["I", "4e", 0, 0.2589, 0.25], ["I", "4e", 0, 0.5807, 0.25]], "relaxed_in": "r²SCAN+rVV10", "before_relaxation": {"source": "a calculated one from the Open Quantum Materials Database", "space_group": "C2/c", "cell": {"a": 8.97, "b": 15.227, "c": 8.827, "beta": 109.94}, "sites": [["Ba", "4c", 0.25, 0.25, 0], ["Ba", "8f", 0.2204, 0.0743, 0.4979], ["Pb", "4e", 0, 0.9071, 0.25], ["I", "4e", 0, 0.2581, 0.25], ["I", "4e", 0, 0.5813, 0.25]]}}, "notes_on_the_results": {"notes": ["The values with spin–orbit coupling rest on a further run, with no atom moved. All the others leave it out. The coupling's change in the states at the Fermi level is only rough, above all near a band's edge, since its tetrahedra aren't corrected for the bands' curvature. The states vary steeply with energy near the Fermi level, so their average can be far from the density at that level itself.", "The states at the Fermi level are averaged over about 0.1 eV. Its bands overlap so little that this average may be what gives it most of them, so they and the Sommerfeld coefficient are only rough.", "Through its 4 I, Ba1 shares edges with 4 Ba, and corners with 12 Ba (Ba–I–Ba 86 to 176°). Through its 4 I, Ba2 shares edges with 5 Ba, and corners with 10 Ba (Ba–I–Ba 82 to 178°). That count leaves out Pb.", "Another structure of this formula, one built by analogy with a form of Ba₃GeI₂, in space group Fddd, lies 7 meV per atom above the crystal.", "No moments survive from a start with parallel spins.", "Any gap is under 0.05 eV, as the valence and conduction bands touch or nearly do. They are at most 0.02 eV apart.", "With spin–orbit coupling it has no gap, as the valence and conduction bands overlap by at least 0.05 eV.", "Its bands, in r²SCAN+rVV10, touch or overlap only slightly, and that functional can close a real gap."], "on_the_method": {"known_error": "On compounds with a large volume per atom in our tests, it missed measured formation enthalpies by 0.06 eV per atom and volumes by 1.7% on average. Its competing phases and elements may have used any of our builds. Put on one zero, their energies agreed within 0.13 meV per atom in nine of ten, but about one magnetic run in fifty ended in another state."}}, "run_times": {"relaxation_and_ground_state": ["The learned potential PET-MAD, first guess at the structure, which DFT may not use (12 atoms): 13 s on 4 vCPUs (AMD EPYC).", "r²SCAN+rVV10 single point, 3 runs (12 atoms): from 5 s (3×3×3 k-mesh, spin-polarised) to 25 s (4×4×4 k-mesh, spin-polarised, light settings) on 16 vCPUs, summing to 39 s.", "r²SCAN+rVV10 relaxation, 3 runs (12 atoms): from 19 s (192 k-points, 2 steps) to 29 s (36 k-points, 7 steps) on 16 vCPUs (Intel Xeon), summing to 75 s.", "r²SCAN+rVV10 single point with band energies, 2 runs (12 atoms, 84 k-points): 18 s (bands at 19 k-points) and 50 s (bands at 150 k-points) on 16 vCPUs (Intel Xeon).", "r²SCAN+rVV10 single point with density of states (12 atoms, 36 k-points, 288-point k-mesh for the density of states): 38 s on 16 vCPUs (Intel Xeon).", "r²SCAN+rVV10+SOC single point with density of states (12 atoms, 36 k-points, 288-point k-mesh for the density of states): 84 s on 16 vCPUs (Intel Xeon).", "r²SCAN+rVV10+SOC single point with band energies (12 atoms, 36 k-points, bands at 8 k-points): 39 s on 16 vCPUs (Intel Xeon).", "Together these used 92 vCPU-minutes."]}}